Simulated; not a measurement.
{"subject": "Diffusion of one Rh adatom on Fe(100)", "series": ["Adatoms on Fe(100), in which the adatom changes", "Rh adatoms on metals' bcc (100) faces, in which the substrate's metal changes"], "method": {"RPBE": "Plane-wave PAW in the DFT code, with a cutoff of 420 eV (the middle of a smooth one), 3 × 3 k-points centred on Γ, Gaussian smearing of 0.15 eV extrapolated to zero, and a dipole correction. Spin is collinear, with a free moment. Each site and saddle is converged to 0.03 eV/Å on DFT's own forces, and each saddle's DFT curvature along its path is negative or nearly zero, unless a doubt says otherwise. Forces had an SCF tolerance of 1e-6 eV an atom, which is looser than the default. Each energy had the default, and the program's search for lower electronic states. In a magnetic slab that search keeps the order of the slab's moments.", "r²SCAN+rVV10": "Converged in the same way at its own lattice constant (-0.2%), with a cutoff of 510 eV. Its points began at RPBE's, and it had no search of its own for other sites or paths.", "search": "The learned potential PET-OMat-S v1.0.0, corrected to this case's 37 RPBE points, proposed the structures. From 5 unlike places it found 1 site and traced 2 paths between sites, and 2 exchanges with one surface atom, of which DFT followed the lowest if it came within about 0.6 eV of the hops. Every energy here is DFT's, but which sites a saddle joins, and the stability of each point in other directions, rest on that corrected potential.", "left_out": "The energies have no zero-point or thermal part, and no spin–orbit coupling. The cell is neutral, and the surface has no defects but those named."}, "known_errors": ["Against 87 measured barriers on flat faces, mostly of metals, r²SCAN+rVV10's median error is 26% (0.08 eV), more often too high than too low, which misses our mark of 20%. Between cases that share an adatom or a substrate and differ by over 0.1 eV, it has the right order in 169 of 186 pairs, with a mean error of 47% of the mean difference. The measurements have errors too, and those of different laboratories sometimes differ severalfold. On the 67 that all three have, the median errors are 25% in r²SCAN+rVV10, 26% in PBEsol and 19% in RPBE.", "Against 26 measured adsorption energies of metal atoms, nearly all on metals, r²SCAN+rVV10's median error is 26% (0.53 eV; always guessing the measured median gives 15%), and it binds too strongly in 21. That misses our mark of 10%.", "A harder search from other starts, begun on another potential, was made for 24 random cases of this sort. It changed none of 31 barriers by over 0.03 eV, and 2 more had a value in only one of the searches. Rearranged structures are only met by chance, and it met one over 0.1 eV below the usual search's lowest in 1 of those cases. In one its lowest site was 1.6 eV (20%) higher.", "In 15 random cases on flat metals, two more layers with a finer k-mesh and more vacuum changed barriers by a mean of 0.01 eV (2% of their mean size) and at most 0.03 eV, and adsorption energies by a mean of 0.04 eV (1% or less of their mean size) and at most 0.14 eV. In 1 case the larger cell gave no barrier. In one more the two cells' lowest sites were unlike structures, 2.8 eV apart.", "In 11 random cases on flat metals, a wider cell changed barriers by a mean of 0.01 eV (3% of their mean size) and at most 0.07 eV, and adsorption energies by a mean of 0.04 eV (1% of their mean size) and at most 0.11 eV. In one more the two cells' lowest sites were unlike structures, 1.1 eV apart."], "meanings": "An adsorption energy is from the clean slab and the free atom, and is negative where the atom binds. A barrier for hopping is the highest saddle on the lowest route that was found from the adatom's lowest site to a copy of it, less that site's energy. A structure counts as rearranged, and not as a site, if an atom of the slab has left its place, or if the adatom lies over 2 Å below where it would touch the slab from above (by covalent radii). In an exchange the adatom takes a surface atom's place, and that atom becomes the adatom. Its barrier also counts from the lowest site.", "energies_eV": {"barrier for hopping, in the easiest direction": {"RPBE": 1.202, "r²SCAN+rVV10": 1.454}, "barrier for exchange with a surface atom": {"RPBE": 1.074, "r²SCAN+rVV10": 1.307}, "adsorption energy": {"RPBE": -5.255, "r²SCAN+rVV10": -5.931}}, "rates_per_second": {"about": "At 25, 100, 250 and 400 °C, for crossing one copy of that saddle from the site that its barrier counts from, by transition-state theory with no tunnelling or recrossing. Every method takes RPBE's prefactors, which treat the adatom alone, on a held slab, as a quantum harmonic oscillator. The prefactors haven't been checked against measurements, and an error of 0.1 eV in a barrier changes a rate 49-fold at 25 °C and 5.6-fold at 400 °C.", "hopping, in the easiest direction": {"prefactor": "3.1e12, 3.1e12, 3.1e12, 3.1e12 (from vibrations of 3.5, 3.6 and 5.0 THz at the site, and 4.3 and 4.8 THz across the saddle)", "RPBE": "1.5e-8, 1.8e-4, 8.2e0, 3.1e3", "r²SCAN+rVV10": "8.3e-13, 7.2e-8, 3.1e-2, 4.0e1"}, "exchange with a surface atom": {"prefactor": "3.1e12, 3.1e12, 3.1e12, 3.1e12 (assumed to be that for hopping in the easiest direction, so these rates may be tenfold off or more)", "RPBE": "2.2e-6, 9.7e-3, 1.4e2, 2.8e4", "r²SCAN+rVV10": "2.5e-10, 6.9e-6, 8.0e-1, 5.1e2"}}, "routes_in_RPBE": {"barrier for hopping, in the easiest direction": "Routes of this height span the whole plane. On the corrected potential one of them has 1 move, of 2.9 Å, and advances by (0.0, 2.9) Å.", "barrier for exchange with a surface atom": "On the corrected potential the Fe atom that is pushed out ends 4.1 Å from where the adatom was."}, "sites_and_saddles_in_RPBE": {"lowest site": {"place": "a fourfold hollow", "nearest_neighbours_A": "4 Fe at 2.48, 1 Fe at 2.88", "height_over_the_clean_slab's_outermost_atom_A": 1.46, "most_displaced_atom_of_the_slab": "Fe, by 0.05 Å", "adatom's_Bader_charge_e": -0.62, "adatom's_Hirshfeld_moment_muB_along_the_top_layer's": 1.18, "change_in_the_work_function_eV": 0.03, "atoms_around_the_adatom_A": "Rh 0.00 0.00 0.00; Fe -1.44 1.44 -1.42; Fe 1.44 1.44 -1.42; Fe 1.44 -1.44 -1.42; Fe -1.44 -1.44 -1.42; Fe 0.00 0.00 -2.88; Fe 2.86 0.00 -2.88; Fe 0.00 2.87 -2.88; Fe 0.00 -2.86 -2.88; Fe -2.87 0.00 -2.88"}, "saddle of the hop": {"energy_over_the_lowest_site_eV": 1.202, "place": "a bridge", "nearest_neighbours_A": "2 Fe at 2.30", "height_over_the_clean_slab's_outermost_atom_A": 1.3, "most_displaced_atom_of_the_slab": "Fe, by 0.45 Å", "adatom's_Bader_charge_e": -0.5, "adatom's_Hirshfeld_moment_muB_along_the_top_layer's": 1.12, "change_in_the_work_function_eV": 0.08, "adatom's_rough_share_of_the_motion_along_the_path": 0.89, "atoms_around_the_adatom_A": "Rh 0.00 0.00 0.00; Fe 0.00 1.88 -1.33; Fe 0.00 -1.88 -1.33; Fe -1.36 0.00 -2.64; Fe 1.35 0.00 -2.64; Fe 2.72 -1.45 -1.25; Fe -2.72 -1.45 -1.25; Fe -2.72 1.45 -1.25; Fe 2.72 1.45 -1.25"}, "saddle of the exchange": {"energy_over_the_lowest_site_eV": 1.074, "nearest_neighbours_A": "1 Fe at 2.42, 2 Fe at 2.47, 1 Fe at 2.48, 1 Fe at 2.88", "height_over_the_clean_slab's_outermost_atom_A": 0.74, "most_displaced_atom_of_the_slab": "Fe, by 1.53 Å, with its neighbours 1 Fe at 2.38, 2 Fe at 2.41, 1 Rh at 2.48, 1 Fe at 2.65 Å", "adatom's_Bader_charge_e": -0.66, "adatom's_Hirshfeld_moment_muB_along_the_top_layer's": 0.9, "change_in_the_work_function_eV": 0.17, "adatom's_rough_share_of_the_motion_along_the_path": 0.43, "atoms_around_the_adatom_A": "Rh 0.00 0.00 0.00; Fe 0.63 0.62 -2.25; Fe -0.87 2.21 -0.69; Fe 2.21 -0.87 -0.68; Fe -1.75 -1.75 0.02; Fe 1.97 1.97 -0.71; Fe -2.16 0.51 -2.01; Fe 0.51 -2.16 -2.01; Fe -0.82 -0.82 -3.70; Fe -2.26 -2.27 -2.24; Fe -3.86 -0.83 -0.70; Fe -0.83 -3.86 -0.70; Fe 0.62 3.46 -2.18; Fe 3.47 0.62 -2.18"}, "end of the exchange": {"nearest_neighbours_A": "1 Fe at 2.44, 2 Fe at 2.56, 2 Fe at 2.57, 2 Fe at 2.75, 2 Fe at 2.92", "height_over_the_clean_slab's_outermost_atom_A": 0.11, "most_displaced_atom_of_the_slab": "Fe, by 2.47 Å, with its neighbours 1 Fe at 2.42, 2 Fe at 2.43, 1 Rh at 2.44, 1 Fe at 2.82 Å", "place": "in the place of the atom that it pushed out", "adatom's_Bader_charge_e": -0.65, "adatom's_Hirshfeld_moment_muB_along_the_top_layer's": 0.84, "change_in_the_work_function_eV": 0.04, "atoms_around_the_adatom_A": "Rh 0.00 0.00 0.00; Fe -1.46 -1.47 1.29; Fe -1.47 1.41 -1.54; Fe 1.41 -1.47 -1.54; Fe 1.43 1.43 -1.58; Fe -1.46 -1.46 -1.52; Fe 0.01 2.75 -0.08; Fe 2.75 0.01 -0.08; Fe -2.92 -0.05 -0.05; Fe -0.05 -2.92 -0.05; Fe -0.02 -0.03 -3.02; Fe 2.82 2.82 -0.12; Fe -2.87 2.81 -0.12; Fe 2.82 -2.87 -0.12; Fe -2.87 -2.87 -0.08; Fe -0.03 2.84 -3.02; Fe 2.84 -0.03 -3.02; Fe -2.89 -0.03 -3.01; Fe -0.03 -2.89 -3.01"}}, "clean_surface": {"work_function_eV": {"RPBE": 3.71, "r²SCAN+rVV10": 3.82}, "top_layer's_d_band_centre_from_the_Fermi_level_eV": {"RPBE": {"Fe": -1.15}}, "largest_Hirshfeld_moment_of_an_atom_muB": {"RPBE": 3.12, "r²SCAN+rVV10": 3.29}}, "free_atom": {"moment_muB": {"RPBE": 3.0, "r²SCAN+rVV10": 3.0}}, "run_times": ["r²SCAN+rVV10 relaxation of a bulk metal in the DFT code (1 atoms): 10 s on 8 vCPUs (AMD EPYC).", "r²SCAN+rVV10 relaxation of a clean slab (96 atoms): 678 s on 16 vCPUs (AMD EPYC).", "RPBE relaxation of a bulk metal in the DFT code (1 atoms): 7 s on 8 vCPUs (AMD EPYC).", "RPBE relaxation of a clean slab, 2 runs (96 atoms): 72 to 321 s each on 16 vCPUs (AMD EPYC).", "search for sites and paths on the learned potential PET-OMat-S v1.0.0 (97 atoms): 83 s on 8 vCPUs (Intel Xeon).", "RPBE single points that steer the search in the DFT code, 5 runs (97 atoms): 12 to 18 s each on one H100.", "search for sites and paths on the learned potential PET-OMat-S v1.0.0, corrected to the DFT points so far, 5 runs (97 atoms): 109 to 259 s each on 8 vCPUs (AMD EPYC, Intel Xeon).", "RPBE points that settle a minimum, and its search for lower states, in the DFT code, 2 runs (97 atoms): 41 to 64 s each on one H100.", "RPBE points that settle a saddle, and its search for lower states, in the DFT code, 3 runs (97 atoms): 50 to 184 s each on one H100.", "RPBE single point of a clean slab, with the search for lower states, in the DFT code (96 atoms): 370 s on 16 vCPUs (AMD EPYC).", "RPBE states of a free atom in the DFT code (1 atoms): 13 s on 8 vCPUs (AMD EPYC).", "RPBE single points for the adatom's vibrations in the DFT code, 2 runs (97 atoms): 36 to 40 s each on one H100.", "r²SCAN+rVV10 single point of a clean slab, with the search for lower states, in the DFT code (96 atoms): 722 s on 16 vCPUs (AMD EPYC).", "r²SCAN+rVV10 states of a free atom in the DFT code (1 atoms): 51 s on 8 vCPUs (AMD EPYC).", "r²SCAN+rVV10 points that settle a minimum, and its search for lower states, in the DFT code (97 atoms): 84 s on one H100.", "r²SCAN+rVV10 points that settle a saddle, and its search for lower states, in the DFT code, 2 runs (97 atoms): 63 to 108 s each on one H100."]}